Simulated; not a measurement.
{"formula": "Ca2Os2Si2C", "space_group": "C2/m", "property": "band gap", "method": {"name": "HSE06, without phonons or spin–orbit coupling", "program": "dft", "known_error": "In our tests HSE06 closed several narrow gaps, of up to 0.3 eV, and an optical one of 0.75 eV. A zero can also be false where the real crystal has a lower symmetry."}, "values": {"band_gap_eV": 0.0, "band_gap_with_spin_orbit_eV": null}, "structure": {"cell": {"a": 10.943, "b": 4.083, "c": 7.118, "beta": 130.04}, "sites": [["Ca", "4i", 0.43, 0, 0.1592], ["Os", "4i", 0.2029, 0, 0.3126], ["Si", "4i", 0.1532, 0, 0.596], ["C", "2a", 0, 0, 0]], "relaxed_in": "r²SCAN", "starting_structure": "a calculated one from the Alexandria database"}, "ground_state": {"method": "r²SCAN", "program": "dft", "energy_above_hull_meV_per_atom": 0, "band_gap_eV": 0.0, "band_gap_with_spin_orbit_eV": 0.0, "magnetic_order": "none"}, "notes_on_the_results": {"notes": ["HSE06 with spin–orbit coupling wasn't run, since so plain a metal would have no gap with it either."]}, "run_times": {"this_property": ["HSE06 single point with band energies (7 atoms, 144 k-points, bands at 11 k-points): 19 s on 16 vCPUs (Intel Xeon)."]}}